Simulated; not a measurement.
{"formula": "NpOCl2", "space_group": "Immm", "property": "orbital make-up of the electronic states", "method": {"name": "r²SCAN+rVV10, with Löwdin's projections of the states", "program": "our DFT code", "known_error": "In our tests on 61 crystals, our DFT code and VASP agreed within 0.05 eV on a centre and 1 point on a share nine times in ten, but another choice of orbitals often changes a share by 10 to 60% of itself, and typically moves a centre by 0.1 eV, or by 0.3 for an early metal's d and 0.7 for a metal's p."}, "notes": ["Our DFT code projects the states on free atoms' orbitals, made orthogonal by Löwdin's method, and our own script averages over energy, so counts and shares are approximate.", "A shell's centre is the mean energy of the middle 80% of its filled states, over all its element's atoms, and its marks are the means around their 10% and 90% points. Its count includes its share of the bonds, so a formally empty shell has one too.", "What a shell has below the lowest energy that is counted, as in the 2s bands of N, O and F, is left out, so its count can be short.", "Energies are from the valence-band top, and states are counted down to −12 eV. A shell may have gaps between its marks, so its centre is a mean and needn't be a level. Weight in a distant band can pull a mark far out, and the centre too.", "In reality the 5f states of Np are much changed by spin–orbit coupling and by correlation, which are left out, so their figures are only a rough guide.", "The shares of the highest filled and the lowest empty state are means over any states that are degenerate with them. Those within 0.3 eV can differ, since a flatter band nearby can outweigh that state.", "The rest of the states lies in shells that aren't named, such as most elements' outer s, or in no orbital, as between the atoms. Most metals' empty p shells aren't projected on, so their neighbours' counts and shares take in part of that weight.", "The d shell of Np is wide enough to take in part of the neighbours' states, so its weight in the filled states can be too high.", "The remaining notes are on the crystal's structure and ground state.", "A partly filled 5f shell has several states in r²SCAN, and a calculation can end in one that is up to 0.1 eV per atom above the lowest, with another gap and another ranking of the magnetic orders. An order of the 5f electrons can distort a crystal far more here than it really does: in our tests it strained a cubic one by 3.5%.", "The ground state's moments on neptunium are the spins alone, without the orbital moments that spin–orbit coupling brings. The real moments on neptunium, and their order, may be quite different, or they may vanish.", "r²SCAN puts the filled 5f levels of neptunium too high and the empty ones too low, so the real gap may be much wider than r²SCAN's, as it was by 1.5 to 2 eV in our tests of three dioxides.", "With spin–orbit coupling a gap in r²SCAN+rVV10 is usually too narrow, so it needn't be nearer the real one than the gap without.", "r²SCAN+rVV10 can choose the wrong magnetic order, or give one to a crystal that really has none."], "caution": "The crystal's structure or ground state is in some doubt; see the notes after the results.", "values": {"filled_shells": {"Np 6d": {"electrons_per_atom": 1.4, "centre_eV": -3.99, "lower_mark_eV": -4.9, "upper_mark_eV": -2.9}, "Np 5f": {"electrons_per_atom": 3.9, "centre_eV": -0.95, "lower_mark_eV": -3.4, "upper_mark_eV": -0.1}, "O 2p": {"electrons_per_atom": 4.5, "centre_eV": -3.56, "lower_mark_eV": -4.9, "upper_mark_eV": -2.2}, "Cl 3p": {"electrons_per_atom": 5.3, "centre_eV": -3.12, "lower_mark_eV": -4.3, "upper_mark_eV": -2.2}}, "shares_within_0.3_eV_of_the_valence_band_top_percent": {"Np 5f": 88, "O 2p": 7, "Cl 3p": 3, "Np 6d": 1, "the rest": 1}, "shares_within_0.3_eV_of_the_conduction_band_bottom_percent": {"Np 5f": 92, "O 2p": 3, "Cl 3p": 2, "Np 6d": 2, "the rest": 2}, "shares_of_the_highest_filled_state_percent": {"Np 5f": 85, "O 2p": 11, "Cl 3p": 3, "the rest": 1}, "shares_of_the_lowest_empty_state_percent": {"Np 5f": 95, "O 2p": 3, "Cl 3p": 1, "the rest": 1}}, "structure": {"cell": {"a": 4.12, "b": 4.237, "c": 10.906}, "sites": [["Np", "2a", 0, 0, 0], ["O", "2b", 0, 0.5, 0.5], ["Cl", "4j", 0.5, 0, 0.3408]], "relaxed_in": "r²SCAN+rVV10", "starting_structure": "a calculated one from the Open Quantum Materials Database"}, "ground_state": {"method": "r²SCAN+rVV10", "program": "our DFT code", "energy_above_hull_meV_per_atom": 70, "magnetic_order": "antiferromagnetic", "kind_of_order_is_decided_in_this_method": false}, "notes_on_the_results": {"notes": ["The remaining notes are on the crystal's structure and ground state.", "The crystal's relaxation began in space group C2/m with 4 atoms in the primitive cell, and ended within 0.03 Å of the higher symmetry of space group Immm.", "The crystal lies 70 meV per atom above another structure of this formula, one built by analogy with a form of PaOCl₂, in space group Pbam.", "Its orders lie further apart than couplings of spins could put them, mostly by their fillings of the 5f orbitals, so the order is in doubt."]}, "run_times": {"this_property": ["Our DFT code, r²SCAN+rVV10 single point with density of states (8 atoms, 140 k-points, 1,120-point k-mesh for the density of states, spin-polarised): 74 s on 16 vCPUs (AMD EPYC)."]}}